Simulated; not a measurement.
{"formula": "Er3CuSnS7", "space_group": "P6_3", "property": "effective masses", "method": {"name": "r²SCAN without spin–orbit coupling or phonons, as the bare bands' conductivity masses, averaged over each edge's carriers at 300 K", "program": "Our DFT code and BoltzTraP2 26.3.1", "known_error": "We have no test with 4f electrons in the core, and in our tests against HSE06 with spin–orbit coupling, r²SCAN's mean masses were 8% off for the electrons of 12 semiconductors and 13% off for the holes of nine, which were mostly too light."}, "notes": ["A carrier's mass is the harmonic mean over directions.", "The distance to the next band is the least at one k-point, among the states within 0.1 eV of the edge.", "Real 4f levels, which are left out, can lie within the gap, and then take the place of a band edge.", "Coordinates of k are in the reciprocal axes of the conventional cell.", "The remaining notes are on the crystal's structure and ground state.", "Er is calculated as trivalent, with its 4f electrons held in the core, so their moment and levels are left out. Its PAW file is pslibrary's, regenerated with an added f projector that was set by agreement with VASP.", "r²SCAN puts Cu's and Ag's filled d levels too high, so such a compound's gap is typically 0.6 to 1.1 eV too narrow, and can close.", "The ground state's values with spin–orbit coupling are our DFT code's without it, plus the changes that VASP finds in r²SCAN, since our DFT code can't add it with our PAW files that hold 4f electrons in the core."], "structure": {"cell": {"a": 9.634, "c": 6.234}, "sites": [["Er", "6c", 0.1553, 0.3604, 0], ["Cu", "2a", 0, 0, 0.1217], ["Sn", "2b", "1/3", "2/3", 0.4358], ["S", "2b", "1/3", "2/3", 0.8182], ["S", "6c", 0.0817, 0.5592, 0.2521], ["S", "6c", 0.1191, 0.2628, 0.5859]], "relaxed_in": "r²SCAN", "starting_structure": "a calculated one from the Materials Project"}, "values": {"electron_mass_mₑ": 0.68, "electron_masses_by_direction_mₑ": {"in the ab plane": 1.3, "along c": 0.35}, "electron_density_of_states_mass_mₑ": 1.2, "effective_density_of_conduction_states_at_300_K_per_cm3": 3.5e+19, "conduction_bottom_at": "near k = (0, 0, 0.36)", "distance_to_the_next_conduction_band_eV": 0.36, "hole_mass_mₑ": 1.3, "hole_masses_by_direction_mₑ": {"in the ab plane": 1.0, "along c": 2.7}, "hole_density_of_states_mass_mₑ": 1.9, "effective_density_of_valence_states_at_300_K_per_cm3": 6.6e+19, "valence_top_at": "near k = (0, 0, 0.36)", "distance_to_the_next_valence_band_eV": 0.0}, "ground_state": {"method": "r²SCAN", "program": "our DFT code", "energy_above_hull_meV_per_atom": 31, "magnetic_order_without_4f_moments": "none"}, "run_times": {"this_property": ["Our DFT code, r²SCAN single point with band energies, 6 runs (24 atoms, 36 k-points): from 15 s (bands at 20 k-points) to 87 s (bands at 320 k-points) on 16 vCPUs (AMD EPYC), summing to 6.2 min.", "Our DFT code, r²SCAN single point with band energies (24 atoms, 36 k-points, bands at 2 k-points): 24 s on 4 vCPUs (AMD EPYC).", "BoltzTraP2, band interpolation and Boltzmann transport (24 atoms, 6 bands, 613 irreducible k-points): 15 s on 4 vCPUs (Intel Xeon).", "Together these used 1.7 vCPU-hours."]}}